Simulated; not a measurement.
{"formula": "AgCl2", "space_group": "C2/m", "property": "band gap", "method": {"name": "HSE06, without phonons or spin–orbit coupling", "program": "dft", "known_error": "We have no test on such magnets, and in our tests on 44 magnetic insulators of 3d metals HSE06 missed the measured gap by 0.7 eV on average."}, "notes": ["Whether the gap is direct is judged in the zone of the magnetic cell, which is 4 times as large as the crystal's primitive cell and folds its bands.", "The remaining notes are on the crystal's structure and ground state.", "r²SCAN+rVV10 can choose the wrong magnetic order, or give one to a crystal that really has none."], "caution": "The crystal's structure or ground state is in some doubt; see the notes after the results.", "values": {"band_gap_eV": 1.44, "gap_type": "indirect", "least_direct_gap_eV": 1.48, "sizes_of_the_largest_moments_within_atomic_spheres_μB": {"Ag": 0.41, "Cl": 0.24}}, "structure": {"cell": {"a": 7.164, "b": 3.561, "c": 6.73, "beta": 123.28}, "sites": [["Ag", "2a", 0, 0, 0], ["Cl", "4i", 0.5061, 0, 0.2556]], "relaxed_in": "r²SCAN+rVV10", "starting_structure": "a calculated one, made by putting other elements into a structure from the Materials Project or the Crystallography Open Database and relaxing it with the learned potential PET-OMat"}, "ground_state": {"method": "r²SCAN+rVV10", "program": "dft", "energy_above_hull_meV_per_atom": 7, "band_gap_eV": 0.42, "magnetic_order": "antiferromagnetic"}, "notes_on_the_results": {"notes": ["The remaining notes are on the crystal's structure and ground state.", "Learned potentials relaxed some other structures of this formula and put them higher, and DFT didn't calculate them, so one may still be lower.", "A non-collinear magnetic order, of which none was calculated, is likely to be lower.", "In its magnetic order, a distortion shifts atoms by up to 0.02 Å, which is averaged out in the structure that is given."]}, "run_times": {"this_property": ["HSE06 single point with band energies (12 atoms, 30 k-points, bands at 10 k-points, spin-polarised): 62 s on 16 vCPUs (AMD EPYC)."]}}